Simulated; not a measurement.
{"formula": "Ni31Si12", "space_group": "P321", "property": "the elastic constants, and the bulk, shear and Young's moduli", "method": {"name": "small strains, starting from the crystal as relaxed in PBE", "program": "our DFT code", "run_in": "PBE", "as_run": ["Our DFT code strained the relaxed crystal, in PBE."], "in_general": "The cell is strained slightly along each independent direction, its atoms are relaxed, and the elastic constants are read from the stresses, in the ground state's own method and magnetic order. The moduli are Hill's means for a dense polycrystal at 0 K. They say how a perfect crystal gives at first, and nothing of when it yields or breaks. Our DFT code, VASP or ABINIT gives the forces and stresses, and our own scripts fit the constants to them. Outside our DFT code they also relax the atoms, and they correct VASP's stress for its cutoff."}, "notes": ["Our DFT code strained the relaxed crystal, in PBE."], "values": {"bulk_modulus_in_GPa": 200, "shear_modulus_in_GPa": 67, "Young's_modulus_in_GPa": 181}, "structure": {"cell": {"a": 6.672, "c": 12.301}, "sites": [["Ni", "1a", 0, 0, 0], ["Ni", "2c", 0, 0, 0.403], ["Ni", "2d", "1/3", "2/3", 0.067], ["Ni", "2d", "1/3", "2/3", 0.5733], ["Ni", "6g", 0.0341, 0.3575, 0.1949], ["Ni", "6g", 0.037, 0.7023, 0.698], ["Ni", "6g", 0.0624, 0.6921, 0.9038], ["Ni", "6g", 0.0801, 0.4132, 0.4048], ["Si", "2c", 0, 0, 0.2075], ["Si", "2d", "1/3", "2/3", 0.2735], ["Si", "2d", "1/3", "2/3", 0.7753], ["Si", "3e", 0.3512, 0, 0], ["Si", "3f", 0.6814, 0, 0.5]], "relaxed_in": "PBE", "starting_structure": "a measured one from the Crystallography Open Database"}, "notes_on_the_results": {"notes": ["Elastic constants in GPa (atoms relaxed under strains of about 2%, x along a and y in the plane of a and b): C₁₁ = 301, C₁₂ = 163, C₁₃ = 144, C₃₃ = 295, C₄₄ = 59.8, C₁₄ = −2.0.", "A polycrystal, by Hill's mean: bulk modulus 200 GPa, shear modulus 67.0 GPa, Young's modulus 181 GPa, Poisson's ratio 0.35."]}, "run_times": {"this_calculation": ["Our DFT code, PBE relaxation in a fixed cell for the elastic constants, 4 runs (43 atoms, 405 k-points): from 48 min to 65 min (both of those: 4 steps) on 16 vCPUs (Intel Xeon), summing to 3.7 h."]}}